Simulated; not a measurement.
{"fragment": "PH3", "formula": "PH3", "face": "CoSi(100)", "about": "Part of a network of reactions for the thermal atomic layer deposition of CoSi on itself. The slab was cut from the crystal at rev-vdW-DF2's lattice (a = 4.419 Å), and is 7.5 Å thick, with its lowest 50% of atoms held and Co and Si outermost. In rev-vdW-DF2 it had the lowest surface energy, by only 1 to 3%, of 29 endings of 6 low-index faces that aren't polar, each in its smallest cell, at chemical potentials midway between those of the film's equilibria with its two neighbouring solids. In rev-vdW-DF2's tests of this slab with Cl, CO and an adatom, a finer k-mesh than the energies' moved an energy of adsorption by up to 0.008 eV (0.5%), a wider cell (where the site was the same) by 0.005 eV (0.3%), and more held layers by 0.01 eV (0.7%), where the percentages are of those energies' mean size. The clean slab has no moment in rev-vdW-DF2, but r²SCAN+rVV10 has a magnetic state that is 20 meV an atom lower, which isn't used.", "method": "Plane-wave PAW DFT. rev-vdW-DF2 made the structures and vibrations, from starts that learned potentials proposed, and r²SCAN+rVV10, optB88-vdW and RPBE are single points on those structures. optB88-vdW is close kin to rev-vdW-DF2, so their agreement shows little, and RPBE has no dispersion, so it binds large fragments too weakly. A star marks what is adsorbed. Each fragment is alone in its cell on a clean face, where a film that grows is crowded and rough. Energies are electronic, with no zero-point energy unless they say so. The slab is Co48Si48, with its lowest 48 atoms held, in a cell of 1.17 nm² by 22.5 Å, with a dipole correction. Its k-mesh is 2×2 shifted for structures and 3×3 for energies, which are extrapolated from a Gaussian smearing of 0.2 eV. Each energy had a search for lower electronic states. rev-vdW-DF2's also tested for a magnet, and the other methods have spin only where it found one. Free molecules and solids were relaxed in rev-vdW-DF2 too, in cells and meshes of their own, and each method has one cutoff for them and the slab. Atoms count as bonded within 1.22 times the sum of their covalent radii plus 0.1 Å, and hollows of different stacking aren't told apart. Wavenumbers are with the slab held still, so by the reduced mass the stretch of a bond to one of its atoms is too low, by up to about half where that atom is much the lighter.", "search": "The learned potential PET-MAD relaxed 32 starts, which were made by docking it at random sites. It then tried 16 changes to the lowest. Another learned potential relaxed 96 more starts. DFT relaxed 2 of the proposed structures.", "known_errors": ["Against 9 binding energies of H, O and small molecules on Ru, Rh and Ir, derived from measurements, the mean absolute error was 0.33 eV (29% of the mean size) in rev-vdW-DF2, 0.49 (43%) in r²SCAN+rVV10, 0.33 (29%) in optB88-vdW and 0.29 (25%) in RPBE. In rev-vdW-DF2, all of them were too strong. RPBE's error is mostly that of NH₃ and two alkanes, which it binds too weakly or not at all. In rev-vdW-DF2, 7 differences between them of over 0.2 eV (0.61 on average) were 25% off, and 100% had the right sign. So rev-vdW-DF2 missed our pass mark (0.2 eV and 25%, with differences under 50% off and 85% right in sign). Trends between faces are barely tested. No measured case had a halogen, a precursor or a large ligand, or was on Mo or a compound.", "A random 75 early fragments were searched again, about three times as hard and from another seed. In rev-vdW-DF2 that found a state over 0.1 eV lower (3% of a mean formation energy) in 6 of them, by at most 0.8 eV. The larger ones among them had had about 50 to 65 starts on PET-MAD, where later ones have 112."], "first_starts_that_became_something_else_on_PET-MAD": {"PH2* + H*": 14}, "adsorption_energy_eV": {"reaction": "PH3(g) → PH3*", "rev-vdW-DF2": -1.66, "r²SCAN+rVV10": -1.85, "optB88-vdW": -1.63, "RPBE": -1.15, "range": "0.70 eV, 45% of their mean size (0.22 eV without RPBE)", "signs": "agree"}, "desorption": {"about": "Whole, by detailed balance with an ideal gas, assuming that every collision sticks with no barrier, on 15 sites a nm². It may react sooner. The adsorbate's atoms vibrate harmonically on a rigid slab, with imaginary modes and those under 50 cm⁻¹ raised to that, which understates the entropy of what is loosely bound.", "°C": [200, 300, 400], "rev-vdW-DF2_zero_point_change_on_adsorbing_eV": 0.1, "free_energy_of_adsorption_at_10_Pa_eV": {"rev-vdW-DF2": [-0.45, -0.22, 0.01], "r²SCAN+rVV10": [-0.64, -0.41, -0.18], "optB88-vdW": [-0.42, -0.19, 0.04], "RPBE": [0.06, 0.29, 0.52]}, "log10_rate_constant_per_s": {"rev-vdW-DF2": [-0.6, 2.2, 4.2], "r²SCAN+rVV10": [-2.7, 0.5, 2.7], "optB88-vdW": [-0.4, 2.4, 4.4], "RPBE": [4.8, 6.7, 8.0], "range": [7.5, 6.2, 5.3], "range_without_RPBE": [2.3, 1.9, 1.7]}}, "in_rev-vdW-DF2": {"bonded": "P to 1 Co", "bonds_to_the_slab_Å": {"P1–Co(s)": [2.15]}, "own_bonds_Å": {"P1–H2": 1.43, "P1–H3": 1.43, "P1–H4": 1.43}, "bader_charge_e": 0.12, "bader_charges_e": {"P1": 1.5, "H2": -0.46, "H3": -0.46, "H4": -0.46}, "work_function_eV": {"clean": 4.79, "with_it": 4.37}, "d_band_centre_of_the_bonded_atoms_when_clean_eV": -1.05, "largest_move_of_a_slab_atom_Å": 0.12, "wavenumbers_cm-1": "73 85 140 294 528 547 1006 1082 1084 2313 2316 2316", "structure_Å": "P1 0.00 0.00 2.17; H2 -0.21 1.29 2.75; H3 1.23 -0.30 2.83; H4 -0.86 -0.73 3.04; Co(s) -0.16 -0.20 0.04"}, "run_times": ["a search for a fragment's poses with the learned potential PET-MAD (100 atoms): 249 s on 16 vCPUs (Intel Xeon).", "relaxations with a learned potential, and not DFT (100 atoms): 13 s on one shared H100.", "rev-vdW-DF2 relaxation of a slab, 3 runs (96 to 100 atoms): 26 to 143 s each on 16 vCPUs (AMD EPYC, Intel Xeon).", "rev-vdW-DF2 single point on a slab, with a search for lower electronic states, 3 runs (96 to 100 atoms): 20 to 409 s each on 16 vCPUs (AMD EPYC).", "r²SCAN+rVV10 single point on a slab, with a search for lower electronic states, 2 runs (96 to 100 atoms): 140 to 203 s each on 16 vCPUs (AMD EPYC, Intel Xeon).", "optB88-vdW single point on a slab, with a search for lower electronic states, 2 runs (96 to 100 atoms): 38 to 179 s each on 16 vCPUs (AMD EPYC, Intel Xeon).", "RPBE single point on a slab, with a search for lower electronic states, 2 runs (96 to 100 atoms): 33 to 153 s each on 16 vCPUs (AMD EPYC, Intel Xeon).", "rev-vdW-DF2 force constants of an adsorbate by finite differences in the DFT code (100 atoms): 509 s on 16 vCPUs (Intel Xeon)."]}